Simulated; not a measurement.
{"formula": "SrCaSi4", "space_group": "P-3m1", "property": "electric field gradients and quadrupole couplings", "method": {"name": "r²SCAN", "program": "dft", "known_error": "In our tests on 74 crystals, 83 quadrupole couplings of various elements lay typically 10% from the measured ones, and within 25% four times in five, though small ones can be far off."}, "notes": ["The gradients are for atoms at rest. Vzz is the tensor's principal value of largest size. A coupling is the size of eQVzz/h, for the isotope's tabulated quadrupole moment Q (Stone, IAEA, INDC(NDS)-0833, 2021). A site's number counts its element's sites in the structure's order."], "caution": "Some of these results are doubtful; see the notes after them.", "values": {"sites": {"Sr": {"Vzz_1e21_V_per_m2": 1.39, "asymmetry": 0.0, "isotope": "87Sr", "quadrupole_coupling_size_MHz": 10.2, "highest_NQR_line_MHz": 1.71}, "Ca": {"Vzz_1e21_V_per_m2": 1.25, "asymmetry": 0.0, "Vzz_axis": "along c", "isotope": "43Ca", "quadrupole_coupling_size_MHz": 1.23, "highest_NQR_line_MHz": 0.263}, "Si1": {"Vzz_1e21_V_per_m2": -2.34, "asymmetry": 0.0}, "Si2": {"Vzz_1e21_V_per_m2": -2.29, "asymmetry": 0.0}}}, "structure": {"cell": {"a": 3.929, "c": 10.074}, "sites": [["Sr", "1a", 0, 0, 0], ["Ca", "1b", 0, 0, 0.5], ["Si", "2d", "1/3", "2/3", 0.2183], ["Si", "2d", "1/3", "2/3", 0.7014]], "relaxed_in": "r²SCAN", "starting_structure": "a calculated one from the Materials Project"}, "ground_state": {"method": "r²SCAN", "program": "dft", "energy_above_hull_meV_per_atom": 16, "magnetic_order": "none"}, "notes_on_the_results": {"notes": ["At Sr, Si1 and Si2, a coarser mesh of k-points may change the gradient by up to a quarter, or by 0.04 × 10²¹ V/m² where it is small.", "The remaining notes are on the crystal's structure and ground state.", "Learned potentials relaxed some other structures of this formula and put them higher, and DFT didn't calculate them, so one may still be lower."]}, "run_times": {"this_property": ["r²SCAN single point with electric field gradients (6 atoms, 3,087 k-points): 3 s on 16 vCPUs (AMD EPYC).", "r²SCAN single point with electric field gradients (6 atoms, 1,792 k-points): 15 s on 4 vCPUs (Intel Xeon).", "Together these used 1.8 vCPU-minutes."]}}